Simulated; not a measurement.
{"subject": "GaAs with Hf on 3.12% of the Ga sites (6.9×10²⁰ cm⁻³)", "series": ["Dopants on 3.12% of the Ga sites of GaAs (6.9×10²⁰ cm⁻³)", "Hf on Ga in GaAs"], "host": {"name": "GaAs", "space_group": "F-43m", "conventional_vectors_ang": {"a": [5.668, 0.0, 0.0], "b": [0.0, 5.668, 0.0], "c": [0.0, 0.0, 5.668]}, "about": "Its lattice was relaxed beforehand in our DFT code, with r²SCAN.", "conduction_edge_at": "Γ", "valence_edge_at": "Γ"}, "cell": {"about": "One neutral dopant in a periodic cell with the undoped lattice, so the dopants form an ordered array, all of them substitutional, with no pairs, clusters or compensating defects. It doesn't show whether so much can be dissolved, or how much of it would be active in a real sample. In particular, one neutral dopant can't form a negative DX centre by taking another's electron.", "formula": "Ga31As32Hf", "nearest_dopants_apart_ang": 11.3, "vectors_ang": [[11.336, 0.0, 0.0], [0.0, 11.336, 0.0], [0.0, 0.0, 11.336]]}, "structure": {"method": "r²SCAN in VASP 6.6.1 (our patched build), on a k-mesh of 3×3×3, through Γ, with our own optimiser. PBEsol first relaxed 6 starts with no symmetry in a cell of 64 atoms: the dopant on its site, with its neighbours moved out or in, with a bond broken in either of two ways, and shaken. r²SCAN then relaxed the lowest few there, each with the symmetry that it nearly had, and the best once more with no symmetry and a bond stretched. A form with less symmetry is taken only if it's lower by about 0.03 eV. In r²SCAN, a dopant whose valence differs from the replaced atom's began with a moment, and unless one is given lost it, or was lower without it. A hybrid's own relaxation, which wasn't run, might trap a carrier that this leaves free.", "site": "Ga site, beside 4 As", "point_group": "-43m", "keeps_the_site's_symmetry": true, "dopant's_move_ang": 0.0, "bonds_ang": ["As 2.564", "As 2.564", "As 2.564", "As 2.564"], "moment_bohr_magnetons": 0.87, "the_replaced_atom's_bonds_ang": ["As 2.454", "As 2.454", "As 2.454", "As 2.454"], "atoms_near_the_dopant_ang": ["Hf 0.000 0.000 0.000", "As -1.480 1.480 -1.481", "As -1.480 -1.481 1.480", "As 1.480 1.480 1.480", "As 1.480 -1.481 -1.481", "Ga -0.004 2.864 2.864", "Ga 0.004 2.864 -2.864", "Ga 0.004 -2.864 2.864", "Ga -0.004 -2.864 -2.864", "Ga 2.864 -0.004 2.864", "Ga 2.864 0.004 -2.864", "Ga 2.864 2.864 -0.004", "Ga 2.864 -2.864 0.004", "Ga -2.864 0.004 2.864", "Ga -2.864 -0.004 -2.864", "Ga -2.864 2.864 0.004", "Ga -2.864 -2.864 -0.004"]}, "lattice_strain": {"method": "r²SCAN in VASP 6.6.1 (our patched build): the doped cell's stress, less the undoped cell's and corrected for the plane waves' cutoff and the forces left on its atoms, over the host's stiffness. This is the strain that would free the cell, to first order, averaged over the dopant's orientations. It includes the free carriers' own effect. The bands below are at the undoped lattice, and the gap's further change is the undoped host's under this strain, in r²SCAN.", "known_error": "Against measured lattices, for 17 dopants in Si, Ge, diamond, GaAs, GaSb and two oxides, the median error in the strain over the dopants' density was 0.25 Å³, or 9%, with every sign right, which passed our check. In those oxides, Nb's in SrTiO₃ was 1% too large, and Sn's in In₂O₃ 37% too small. It has no layered host. ", "mean_linear_strain_percent": 0.307, "linear_strain_over_the_dopants'_density_ang3": 4.48, "gap's_further_change_eV": -0.074}, "bands": {"method": "Each method is a self-consistent run in VASP 6.6.1 (our patched build) on the structure above, with a Gaussian smearing of 0.08 eV and no spin–orbit coupling. Our own script unfolds its orbitals by projecting them on the host's Bloch states. A doped cell's band edge is where most of the weight of the host's edge state has gone, so the dopant's own states may lie in the gap beyond it. Where the dopant splits degenerate states, an edge or valley is the mean of those that fold onto one k-point of the cell. Changes are from the same cell with no dopant, and an edge's own shift is against the mean potential at the cores of the host's atoms beyond the dopant's neighbours. A share on an atom is that of the weight within all the atoms' spheres. Carriers count as free where over half of their orbital (or 35%, if that gives a whole number of them) lies on the host's few states nearest the edge, or nearly all on its nearest dozen, and the edge itself holds some. Two filled orbitals that share one such state evenly count as one. The plane waves reach 430 eV, with the PAW files As_GW, Ga_d_GW and Hf_pv. The undoped host's Fermi surface for that many carriers comes from fine k-meshes of its primitive cell, in the same method, at 0 K, and gives the rigid bands' values. The unfolded band's shift and slope at 4 pairs of k-points then give the values with the dopant, and those with the same carriers in a uniform background in its place. Those points lie away from the array's Bragg planes, on HSE06's surface for the nearest of 0.5, 1, 2 or 3 carriers in the cell. An ordered array also slows an orbital just by mixing in the host's states that it folds nearby, as a random alloy wouldn't. So the slope is divided by that which the same mixture of up to 14 of the nearest would have in the rigid bands. The Fermi level and the edges keep the array's repulsion between those states, except among nearly level ones, whose mean is taken. The optical mass is ne²/ε₀ωp², with ωp unscreened, so a measured plasma edge lies lower by about √ε∞. It has no enhancement by phonons. None of these functionals has the carriers' dynamical screening, which narrows a real doped crystal's gap, and only the hybrid has part of their exchange. The absorption edge is the lowest vertical transition that the carriers don't block, whether or not it's allowed, with no excitons or band tails. The band that holds no carriers is taken to shift as its edge does. The array folds host states near the conduction edge onto each other, and the dopant's self-consistent potential mixes them. The scattering potential is the root-mean-square matrix element between those that first become nearly level, about 0.42 eV from the edge and 0.96 Å⁻¹ apart, times the cell's volume. Where a second band is nearly level at the same wavevector, the mean includes the element with it too, which may be zero by symmetry. In the Born approximation the rate of scattering between them goes as its square. It isn't a mobility, and says nothing of scattering between other states. It's left out where the dopant mixes them strongly with further levels. Levels are from the doped cell's valence edge, and their ranges are over the k-points that were run. The dopant's own are the states with over a quarter of their weight on it, within the energies that were looked at.", "known_error": "The masses missed our check against measured plasma energies: for 10 pairs of host and dopant, HSE06's median error was 32%, and the meta-GGAs' 19 to 34%. In HSE06, Mo in In₂O₃ got no mass, and counts as a miss. P in Ge was within 1%, Sn in In₂O₃ about 10% too light, C in GaAs 45% too heavy, and Nb in SrTiO₃ 65% too light. Two labs' masses for Al in ZnO themselves differ by a factor of 1.8. The rise of the absorption edge, or of the Fermi level over the valence edge, missed our check: for 10 donors in oxides and GaN, HSE06's was always above the measured one, by a median of 0.24 eV, or 82%, and the meta-GGAs' by 0.23 to 0.29 eV. It had the right order in 39 of the 41 pairs of one lab's samples that differ by over 0.05 eV. The gap's narrowing by carriers missed our check: for Si in β-Ga₂O₃ and Zn in GaAs, HSE06 gave only about 12% of that inferred from measurements, and the meta-GGAs about 5%. Which of a dopant's carriers are bound, and its own levels, weren't checked against measurements, and one dopant in a cell can't be a mixture of charge states. Mo on 6.25% of In₂O₃'s In sites has no free electrons here in HSE06, though measured Mo-doped films have 2 to 5×10²⁰ cm⁻³. In our tests on F in ZnO and Al in Si, a cutoff of 620 eV with finer grids moved the meta-GGAs' change of gap, Fermi level and mass by at most 1%. For Al in 54 atoms of Si, a finer k-mesh moved HSE06's by 3%, 1% and under 1%. The array's shape matters. For 147 dopants in two shapes of cell, scaled to one concentration, r²SCAN's change of gap differed by a median of 0.012 eV (28% of it), and for one in ten by over 0.04 eV, or more than its own size. Between two shapes of cell, for 120 donors and acceptors in r²SCAN, the dopant's effect on the Fermi level differed by a median of 0.006 eV (2% of its depth), and for one in ten by over 0.04 eV (9%). Its effect on the mass differed by under 4% of the mass for nine in ten. ", "r²SCAN, a meta-GGA": {"k_mesh": "6×6×6, shifted off Γ", "spin": "It was started with a moment, and the array's moments are all parallel. An edge's level is the two spins' mean.", "outcome": "States that aren't host-like lie at the Fermi level and pin it, so each dopant gives about 0.03 free electrons to the host's conduction band, or 2.1×10¹⁹ cm⁻³. That is our estimate of what the band holds once it has one Fermi level with those states, whose own levels are held fixed. The run's coarse k-mesh counts 0.07. It's more sensitive still to the dopant's bonds, which are r²SCAN's in every method. ", "moment_bohr_magnetons": {"cell": 0.93, "in_the_dopant's_sphere": 0.41, "in_its_neighbours'": -0.03}, "gap_change_eV": 0.148, "conduction_edge": {"shift_eV": 0.036, "weight_kept_percent": 92, "on_the_dopant_percent": 0.1, "minority_spin_over_majority_eV": 0.008}, "valence_edge": {"shift_eV": -0.112, "weight_kept_percent": 94, "on_the_dopant_percent": 3.0, "minority_spin_over_majority_eV": 0.009}, "next_valleys": [{"band": "conduction", "at": "L", "from_the_edge_when_undoped_eV": 0.409, "change_eV": -0.009}], "free_electrons": {"with_the_dopant": {"fermi_level_above_the_conduction_edge_eV": 0.37, "fermi_level_above_the_valence_edge_eV": 1.445, "absorption_edge's_rise_eV": 0.526}, "undoped_with_rigid_bands": {"fermi_level_above_the_conduction_edge_eV": 0.37, "absorption_edge's_rise_eV": 0.382, "optical_mass_in_electron_masses": 0.103, "unscreened_plasma_energy_eV": 0.525, "states_at_the_fermi_level_per_eV_cm3": 1.2e+20}, "rigid_bands'_change_with_spin_orbit_coupling": {"fermi_level's_depth_eV": 0.004, "optical_mass_percent": 0}}, "dopant's_own_levels": [{"shell": "d", "lies": "in the conduction band", "spin": "majority", "mean_eV": 1.43, "range_eV": [1.31, 1.58], "filled_percent": 45, "on_the_dopant_percent": 60}, {"shell": "d", "lies": "in the conduction band", "spin": "minority", "mean_eV": 1.94, "range_eV": [1.69, 2.34], "filled_percent": 0, "on_the_dopant_percent": 42}, {"shell": "d", "lies": "in the conduction band", "spin": "majority", "mean_eV": 2.07, "range_eV": [1.76, 2.23], "filled_percent": 0, "on_the_dopant_percent": 29}], "energies_looked_at_eV": [-1.2, 2.8], "notes": ["We couldn't follow the unfolded band at the sampled k-points, where the dopant mixes strongly with it or another band crosses it, so it's given no mass, and its Fermi level takes the host's band as rigid beyond the edge."]}, "TASK, a meta-GGA made for band gaps": {"k_mesh": "6×6×6, shifted off Γ", "spin": "It was started with a moment, and the array's moments are all parallel. An edge's level is the two spins' mean.", "outcome": "It gives no free carriers to the host's bands. The Fermi level lies in a partly filled band of the dopant's own making.", "moment_bohr_magnetons": {"cell": 1.0, "in_the_dopant's_sphere": 0.58, "in_its_neighbours'": -0.09}, "gap_change_eV": 0.129, "conduction_edge": {"shift_eV": 0.026, "weight_kept_percent": 89, "on_the_dopant_percent": 0.1, "minority_spin_over_majority_eV": 0.011}, "valence_edge": {"shift_eV": -0.102, "weight_kept_percent": 95, "on_the_dopant_percent": 2.6, "minority_spin_over_majority_eV": 0.016}, "next_valleys": [{"band": "conduction", "at": "L", "from_the_edge_when_undoped_eV": 0.337, "change_eV": -0.006}], "conduction_band_at_the_level_that_one_electron_for_each_dopant_would_reach": {"slope_over_the_undoped_band's": 0.89, "at_each_pair_of_k_points": [0.98, 0.92, 0.87, 0.87], "with_only_the_seven_nearest_put_down_to_the_array": 0.88, "with_the_array's_own_slowing": 0.85, "weight_kept_percent": 86, "on_the_dopant_percent": 4.7, "mostly_in_its_shell": "d", "on_the_replaced_atom_when_undoped_percent": 1.9}, "scattering_potential_for_electrons_eV_ang3": 52.0, "impurity_bands_in_the_gap": [{"spin": "majority", "mean_eV": 1.6, "range_eV": [1.51, 1.64], "filled_percent": 71, "on_the_dopant_percent": 63, "on_its_neighbours_percent": 4, "can_hold_electrons": 1}], "dopant's_own_levels": [{"shell": "d", "lies": "in the gap", "spin": "majority", "mean_eV": 1.64, "range_eV": [1.54, 1.77], "filled_percent": 50, "on_the_dopant_percent": 64}, {"shell": "d", "lies": "in the conduction band", "spin": "minority", "mean_eV": 2.56, "range_eV": [2.32, 2.76], "filled_percent": 0, "on_the_dopant_percent": 37}, {"shell": "d", "lies": "in the conduction band", "spin": "majority", "mean_eV": 2.67, "range_eV": [2.32, 2.83], "filled_percent": 0, "on_the_dopant_percent": 29}], "energies_looked_at_eV": [-1.0, 3.4]}, "LAK, a meta-GGA made for gaps and bonding": {"k_mesh": "6×6×6, shifted off Γ", "spin": "It was started with a moment, and the array's moments are all parallel. An edge's level is the two spins' mean.", "outcome": "It gives no free carriers to the host's bands. The Fermi level lies in a partly filled band of the dopant's own making.", "moment_bohr_magnetons": {"cell": 1.0, "in_the_dopant's_sphere": 0.46, "in_its_neighbours'": -0.05}, "gap_change_eV": 0.13, "conduction_edge": {"shift_eV": 0.026, "weight_kept_percent": 89, "on_the_dopant_percent": 0.1, "minority_spin_over_majority_eV": 0.006}, "valence_edge": {"shift_eV": -0.104, "weight_kept_percent": 95, "on_the_dopant_percent": 2.9, "minority_spin_over_majority_eV": 0.007}, "next_valleys": [{"band": "conduction", "at": "L", "from_the_edge_when_undoped_eV": 0.269, "change_eV": -0.006}], "dopant's_own_levels": [{"shell": "d", "lies": "in the conduction band", "spin": "majority", "mean_eV": 1.56, "range_eV": [1.45, 1.69], "filled_percent": 49, "on_the_dopant_percent": 63}, {"shell": "d", "lies": "in the conduction band", "spin": "minority", "mean_eV": 2.28, "range_eV": [1.99, 2.67], "filled_percent": 0, "on_the_dopant_percent": 39}, {"shell": "d", "lies": "in the conduction band", "spin": "majority", "mean_eV": 2.35, "range_eV": [2.03, 2.5], "filled_percent": 0, "on_the_dopant_percent": 30}], "energies_looked_at_eV": [-1.2, 3.1]}, "no_result": {"HSE06": "It wasn't run in this cell."}, "agreement": "The methods disagree on the number of free carriers. At the undoped lattice the gap widens in r²SCAN, TASK and LAK."}, "run_times": ["PBEsol relaxation of a doped cell in VASP, 6 runs (64 atoms): 263 to 529 s each on 16 vCPUs (AMD EPYC, Intel Xeon).", "r²SCAN relaxation of a doped cell in VASP, 4 runs (64 atoms): 1,319 to 14,547 s each on 32 vCPUs (AMD EPYC, Intel Xeon).", "r²SCAN stress of the doped cell in VASP (64 atoms): 3,019 s on 32 vCPUs (AMD EPYC).", "r²SCAN stress of the undoped cell in VASP (64 atoms): 769 s on 32 vCPUs (AMD EPYC).", "r²SCAN bands of the doped cell in VASP (64 atoms): 2,098 s on 32 vCPUs (AMD EPYC).", "r²SCAN bands of the undoped cell in VASP (64 atoms): 1,124 s on 32 vCPUs (AMD EPYC).", "TASK bands of the doped cell in VASP (64 atoms): 3,408 s on 32 vCPUs (AMD EPYC).", "TASK bands of the undoped cell in VASP (64 atoms): 997 s on 32 vCPUs (AMD EPYC).", "LAK bands of the doped cell in VASP (64 atoms): 2,050 s on 32 vCPUs (AMD EPYC).", "LAK bands of the undoped cell in VASP (64 atoms): 998 s on 32 vCPUs (AMD EPYC)."]}